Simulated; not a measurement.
{"formula": "KPt2Se3", "space_group": "R-3m", "property": "refractive index and optical absorption", "method": {"name": "r²SCAN+rVV10 by independent particles, moved to HSE06's gap, without excitons, local fields, phonons or spin–orbit coupling", "program": "dft", "known_error": "In our tests on 54 crystals with direct gaps over 1.2 eV, it missed the refractive index measured below the gap by 3% on average, while Abbe numbers were about a quarter too high, and absorption near the edge was often only half the measured."}, "notes": ["If p, d or f levels of Pt form a band edge, spin–orbit coupling mixes them, which can brighten a weak or forbidden transition, though not one that parity forbids, and can shrink the spread between polarisations.", "The onsets share the error of HSE06's gap. In our tests on nine compounds of Pd, Pt or Ir without moments, none an oxide, fluoride or chloride, HSE06 missed the measured gap by 0.3 eV on average, either way.", "Coordinates of k are in the reciprocal axes of the conventional cell.", "The remaining notes are on the crystal's structure and ground state.", "With spin–orbit coupling a gap in r²SCAN+rVV10 is usually too narrow, so it needn't be nearer the real one than the gap without."], "caution": "Some of these results are doubtful; see the notes after them.", "values": {"refractive_index_at_long_wavelengths": 3.03, "electronic_permittivity": 9.16, "refractive_index_at_589_nm": 3.91, "refractive_index_at_589_nm_by_polarisation": {"across c": 4.41, "along c": 2.64}, "birefringence_at_long_wavelengths": 0.659, "birefringence_at_589_nm": 1.762, "abbe_number": null, "onset_of_direct_absorption_at_1_per_μm_eV": 1.61, "onset_above_band_gap_eV": 0.05, "onset_of_direct_absorption_at_10_per_μm_eV": 2.04, "direct_absorption_at_589_nm_per_μm": 13, "efficiency_of_an_ideal_solar_cell_0.5_μm_thick_by_direct_absorption_percent": 28.6}, "structure": {"cell": {"a": 7.38, "c": 18.988}, "sites": [["K", "6c", 0, 0, 0.2008], ["Pt", "3a", 0, 0, 0], ["Pt", "9e", 0.5, 0, 0], ["Se", "18h", 0.1626, 0.8374, 0.6003]], "relaxed_in": "r²SCAN+rVV10", "starting_structure": "a calculated one from the Materials Project"}, "ground_state": {"method": "r²SCAN+rVV10", "program": "dft", "energy_above_hull_meV_per_atom": 0, "magnetic_order": "none"}, "notes_on_the_results": {"notes": ["Every transition is moved up by 0.54 eV, which makes the least direct gap 1.56 eV, as in HSE06. That is also its band gap.", "The transition across r²SCAN+rVV10's least direct gap, at the zone-boundary point k = (0, 0.5, 1), is weak: its Kane energy 2|p|²/m is 0.40 eV, as a mean over polarisations (0.03 across c and 1.1 along c). The first transition at that point whose mean Kane energy is 1 eV or more lies 0.49 eV higher.", "Some polarisation reaches 1 per μm at 1.56 eV, and at 1.86 eV all of them do, a spread of 0.29 eV. By axis, it is first reached at 1.86 eV across c and 1.56 eV along c.", "Up to 9 eV, the mean ε₂, smoothed, has peaks of 11 at 3.0 eV and 7.7 at 6.4 eV.", "Light of 589 nm lies above the direct gap, so the index there is the real part of a complex one, which we haven't tested and which can change fast with the wavelength. The mean index doesn't rise from 656 nm to 486, where it is 3.74 and 3.73, so it has no Abbe number.", "Sunlight (AM1.5G) offers 26.8 mA/cm² above the band gap of 1.56 eV, of which a film 500 nm thick on a mirror, with no reflection at its front, absorbs 24.6. With only the radiative loss of a perfect absorber with that gap, a film's efficiency would be 28.6%.", "Spin–orbit coupling, which is left out, narrows the least direct gap by 0.12 eV, and may move the onsets by as much.", "The remaining notes are on the crystal's structure and ground state.", "At its size, the gap in r²SCAN+rVV10 is typically 20 to 40% too narrow, by our tests, and can be under half the real one."]}, "run_times": {"this_property": ["HSE06 single point (12 atoms, 4×4×4 k-mesh): 24 s on 16 vCPUs (AMD EPYC).", "r²SCAN+rVV10 single point with independent-particle optics, 2 runs (12 atoms, 4×4×4 k-mesh): 28 s (1 k-point for the optics, 39 empty bands) and 13 min (75 empty bands) on 4 vCPUs (AMD EPYC).", "Together these used 60 vCPU-minutes."]}}